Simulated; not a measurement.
{"material": "amorphous HfO₂ on InSb", "family": "amorphous insulators on silicon, germanium and other cubic channels", "design": {"channel": "InSb", "host": "Hf", "guest": null, "share": 0.2, "nitrogen": 0}, "what": "one periodic stack of amorphous HfO₂ and InSb(001), with two interfaces", "formula": "Hf58In48O128Sb40", "method": "A stack is periodic, with two abrupt interfaces on InSb(001), and has no native oxide, interlayer, hydrogen or fixed charge. Both of the channel's faces end in In. The insulator has just enough extra anions to take the electrons of the faces' cut bonds. The insulator was melted and quenched between the faces by the learned potential PET-MAD, with every mass set to 25 u, under restraints that keep the channel whole, its back bonds free of anions, the anions apart and the film unpolarised. Then r²SCAN relaxed it for up to about eight steps at one k-point, with the channel's inner planes held, and lined up the two sides by the potentials at their atoms. The insulator's edges are medians over 6 cells of the glass alone, which PET-MAD quenched and r²SCAN relaxed. They are from PBE0 with 1/ε∞ of exact exchange, in one snapshot of PET-MAD's zero-point and 300 K vibrations. The channel's edges are HSE06's at r²SCAN's lattice, with the valence edge raised as spin–orbit coupling raises r²SCAN's. The code is our DFT code, but for the channel's lattice and spin–orbit shift and the glass's ε∞, which are VASP's.", "check_against_measurements": {"summary": "This method failed its check, against internal photoemission from one group on 12 channels and photoemission from seven groups on silicon. Between channels, a change in the insulator's conduction edge over the channel's valence edge was 0.68 eV off (root mean square), where 0.5 was allowed and predicting no change gives 0.70. A change of insulator was 0.69 eV off for electrons, against 0.64, and 0.87 for holes, against 0.92. Without silica, both were about twice as far off as predicting no change. Against internal photoemission, the conduction edges of insulators other than silica lay 0.5 eV too low on silicon, on average, and 0.5 eV too high on germanium. Barriers for holes were 0.7 eV too high on average, and Al₂O₃'s and HfO₂'s on silicon 0.9 to 2.3 eV too high. Nine of the alloy channels weren't compared, SiGe among them. The channel's gap, which the barrier for electrons subtracts, is unchecked, as are the density, the permittivity and the bonds.", "properties": {}}, "caveats": ["The potential feels no long-range field, and it sets where the ions near the interface end up, and so the interface's dipole. Melting eight pairs again in r²SCAN moved their mean barriers by up to 0.7 eV, and the standard errors leave that out.", "A stack has a gap if r²SCAN gives it over 0.3 eV at its one k-point. The others are averaged in, and the mean is unsound if they are the majority.", "By our own rule, a cell is partly crystallised if its cations' strongest Bragg peak is over half a perfect crystal's. Glassy ones have 0.15 to 0.4 of it, and some lie between.", "The hybrid's gaps of these glasses can miss those of real films by about 2 eV either way. Silica's is 9.9 eV against a measured 8.9 (Afanas'ev and Stesmans, 2000)."], "caution": "Some of these results are doubtful; see the notes after them.", "this_stack": {"electron_barrier_ev": 3.251, "hole_barrier_ev": 2.966, "r2scan_gap_at_one_k_point_ev": 1.134}, "mean_of_all_stacks": {"electron_barrier_ev": 3.349, "hole_barrier_ev": 2.868, "percent_with_a_gap": 100.0}, "partly_crystallised": false, "strongest_bragg_peak_of_the_cations": 0.164, "mean_atom_of_the_channel_faces": {"bonds_to_insulator_anions": 2.375, "bonds_to_insulator_cations": 0.188, "bonds_along_the_face": 0.125, "share_with_under_four_bonds": 0.0}, "largest_force_left_ev_angstrom": 0.119, "quench_ps": 13.8, "structure_from_learned_potential": {"lattice_angstrom": [[13.113, 0.0, 0.0], [0.0, 13.113, 0.0], [0.0, 0.0, 33.693]], "sites_fractional": [["In", 0.9904, 0.9863, 0.4706], ["In", 0.2516, 0.2351, 0.4901], ["In", 0.9778, 0.4648, 0.4654], ["In", 0.2491, 0.7609, 0.5055], ["In", 0.5156, 0.0047, 0.4876], ["In", 0.7215, 0.2252, 0.4921], ["In", 0.5181, 0.5305, 0.4828], ["In", 0.7667, 0.7754, 0.4749], ["Sb", 0.1391, 0.3582, 0.4338], ["Sb", 0.3754, 0.1169, 0.4406], ["Sb", 0.1409, 0.8615, 0.4392], ["Sb", 0.3635, 0.6378, 0.4414], ["Sb", 0.6198, 0.3716, 0.4418], ["Sb", 0.8644, 0.1337, 0.4377], ["Sb", 0.6155, 0.8753, 0.4337], ["Sb", 0.8701, 0.6246, 0.4316], ["In", 0.998, 0.249, 0.3883], ["In", 0.2504, 0.9971, 0.3894], ["In", 0.0043, 0.751, 0.3884], ["In", 0.2551, 0.5042, 0.3901], ["In", 0.4964, 0.2493, 0.3906], ["In", 0.7495, 0.001, 0.3889], ["In", 0.4897, 0.7424, 0.3884], ["In", 0.7422, 0.4922, 0.3887], ["Sb", 0.125, 0.125, 0.3405], ["Sb", 0.375, 0.375, 0.3405], ["Sb", 0.125, 0.625, 0.3405], ["Sb", 0.375, 0.875, 0.3405], ["Sb", 0.625, 0.125, 0.3405], ["Sb", 0.875, 0.375, 0.3405], ["Sb", 0.625, 0.625, 0.3405], ["Sb", 0.875, 0.875, 0.3405], ["In", 0.0, 0.0, 0.2919], ["In", 0.25, 0.25, 0.2919], ["In", 0.0, 0.5, 0.2919], ["In", 0.25, 0.75, 0.2919], ["In", 0.5, 0.0, 0.2919], ["In", 0.75, 0.25, 0.2919], ["In", 0.5, 0.5, 0.2919], ["In", 0.75, 0.75, 0.2919], ["Sb", 0.125, 0.375, 0.2432], ["Sb", 0.375, 0.125, 0.2432], ["Sb", 0.125, 0.875, 0.2432], ["Sb", 0.375, 0.625, 0.2432], ["Sb", 0.625, 0.375, 0.2432], ["Sb", 0.875, 0.125, 0.2432], ["Sb", 0.625, 0.875, 0.2432], ["Sb", 0.875, 0.625, 0.2432], ["In", 0.0, 0.25, 0.1946], ["In", 0.25, 0.0, 0.1946], ["In", 0.0, 0.75, 0.1946], ["In", 0.25, 0.5, 0.1946], ["In", 0.5, 0.25, 0.1946], ["In", 0.75, 0.0, 0.1946], ["In", 0.5, 0.75, 0.1946], ["In", 0.75, 0.5, 0.1946], ["Sb", 0.125, 0.125, 0.1459], ["Sb", 0.375, 0.375, 0.1459], ["Sb", 0.125, 0.625, 0.1459], ["Sb", 0.375, 0.875, 0.1459], ["Sb", 0.625, 0.125, 0.1459], ["Sb", 0.875, 0.375, 0.1459], ["Sb", 0.625, 0.625, 0.1459], ["Sb", 0.875, 0.875, 0.1459], ["In", 0.9959, 0.9995, 0.0974], ["In", 0.2512, 0.2508, 0.097], ["In", 0.0038, 0.4948, 0.095], ["In", 0.2508, 0.7482, 0.0968], ["In", 0.4951, 0.0061, 0.0982], ["In", 0.7435, 0.2597, 0.0969], ["In", 0.4983, 0.502, 0.096], ["In", 0.7569, 0.7484, 0.0948], ["Sb", 0.1397, 0.3772, 0.0439], ["Sb", 0.3823, 0.1357, 0.0476], ["Sb", 0.1107, 0.8608, 0.0514], ["Sb", 0.3828, 0.6342, 0.0467], ["Sb", 0.6393, 0.398, 0.0455], ["Sb", 0.8778, 0.1381, 0.0495], ["Sb", 0.6232, 0.8869, 0.0501], ["Sb", 0.8821, 0.6193, 0.0456], ["In", 0.0415, 0.2152, 0.0028], ["In", 0.2467, 0.9911, 0.0147], ["In", 0.0317, 0.7119, 0.9937], ["In", 0.2615, 0.5127, 0.9928], ["In", 0.4851, 0.3005, 0.0036], ["In", 0.7239, 0.0413, 0.0048], ["In", 0.5482, 0.7288, 0.0002], ["In", 0.7306, 0.5554, 0.9885], ["O", 0.6984, 0.9858, 0.6881], ["O", 0.3821, 0.8591, 0.8878], ["O", 0.9334, 0.3735, 0.8767], ["O", 0.9858, 0.7731, 0.5687], ["Hf", 0.3221, 0.6628, 0.6351], ["Hf", 0.5068, 0.7153, 0.7201], ["Hf", 0.1682, 0.3288, 0.7604], ["O", 0.7176, 0.5976, 0.861], ["O", 0.1948, 0.39, 0.705], ["O", 0.7321, 0.3025, 0.5476], ["O", 0.522, 0.6369, 0.8806], ["O", 0.8422, 0.8771, 0.7347], ["Hf", 0.0336, 0.6226, 0.8346], ["O", 0.5182, 0.2519, 0.8712], ["O", 0.0111, 0.655, 0.8931], ["O", 0.611, 0.3448, 0.7251], ["O", 0.0956, 0.1339, 0.7902], ["Hf", 0.3255, 0.5093, 0.7171], ["Hf", 0.7243, 0.6383, 0.5619], ["Hf", 0.7078, 0.9425, 0.8316], ["Hf", 0.5454, 0.4673, 0.7534], ["O", 0.4401, 0.7553, 0.6095], ["O", 0.4023, 0.419, 0.9662], ["Hf", 0.2093, 0.157, 0.8303], ["O", 0.2103, 0.8731, 0.5529], ["Hf", 0.9254, 0.6151, 0.6485], ["Hf", 0.9247, 0.8395, 0.7837], ["O", 0.0114, 0.3184, 0.7544], ["O", 0.4287, 0.9912, 0.6296], ["O", 0.2931, 0.2535, 0.9331], ["O", 0.4817, 0.2149, 0.7715], ["Hf", 0.2565, 0.4642, 0.8319], ["Hf", 0.3777, 0.9966, 0.8569], ["Hf", 0.7754, 0.8211, 0.9475], ["O", 0.8518, 0.1872, 0.9263], ["O", 0.9931, 0.4995, 0.5258], ["O", 0.2269, 0.1066, 0.6467], ["Hf", 0.9646, 0.2285, 0.8918], ["O", 0.333, 0.3494, 0.5142], ["Hf", 0.8177, 0.4848, 0.8828], ["O", 0.0505, 0.9445, 0.7877], ["O", 0.569, 0.5707, 0.977], ["Hf", 0.363, 0.8823, 0.584], ["Hf", 0.3639, 0.4086, 0.5652], ["O", 0.4096, 0.6431, 0.6829], ["O", 0.7777, 0.7669, 0.537], ["O", 0.6309, 0.758, 0.6841], ["O", 0.3784, 0.5632, 0.5969], ["Hf", 0.239, 0.8751, 0.9195], ["O", 0.9005, 0.9402, 0.6487], ["O", 0.4431, 0.0689, 0.7171], ["O", 0.035, 0.5303, 0.7806], ["Hf", 0.6242, 0.2807, 0.5915], ["O", 0.1206, 0.1829, 0.8754], ["O", 0.0032, 0.7557, 0.7395], ["O", 0.1205, 0.3207, 0.6403], ["Hf", 0.153, 0.8611, 0.8299], ["O", 0.4487, 0.9789, 0.8062], ["O", 0.1159, 0.779, 0.9417], ["O", 0.0428, 0.5534, 0.6896], ["O", 0.2754, 0.5173, 0.6605], ["O", 0.1878, 0.4337, 0.5764], ["Hf", 0.1286, 0.0438, 0.7401], ["Hf", 0.1908, 0.1512, 0.9302], ["O", 0.6139, 0.6311, 0.6054], ["O", 0.006, 0.517, 0.6126], ["O", 0.3064, 0.5802, 0.9316], ["O", 0.4232, 0.5299, 0.5306], ["O", 0.6414, 0.8485, 0.921], ["O", 0.5067, 0.4099, 0.8094], ["O", 0.8746, 0.887, 0.489], ["Hf", 0.5404, 0.0111, 0.6723], ["Hf", 0.1407, 0.023, 0.5642], ["O", 0.7021, 0.0627, 0.8695], ["Hf", 0.1249, 0.2693, 0.5814], ["O", 0.9347, 0.2358, 0.8254], ["O", 0.6255, 0.7442, 0.7606], ["O", 0.4402, 0.587, 0.7526], ["O", 0.6803, 0.0907, 0.9474], ["Hf", 0.9413, 0.8336, 0.688], ["O", 0.2881, 0.8869, 0.9726], ["O", 0.511, 0.2308, 0.9472], ["O", 0.9128, 0.5252, 0.8345], ["Hf", 0.096, 0.5489, 0.564], ["O", 0.6634, 0.9554, 0.778], ["O", 0.9005, 0.1143, 0.756], ["O", 0.8086, 0.9717, 0.5809], ["O", 0.0664, 0.1307, 0.6004], ["O", 0.8197, 0.9589, 0.9651], ["O", 0.9173, 0.7622, 0.9512], ["O", 0.8001, 0.5095, 0.9383], ["Hf", 0.1187, 0.7819, 0.5976], ["O", 0.597, 0.636, 0.5244], ["O", 0.8717, 0.3552, 0.487], ["Hf", 0.2159, 0.2332, 0.6772], ["Hf", 0.7728, 0.0321, 0.6347], ["Hf", 0.0853, 0.6275, 0.7411], ["O", 0.1587, 0.1696, 0.5339], ["O", 0.2899, 0.8292, 0.8093], ["Hf", 0.717, 0.4039, 0.6873], ["Hf", 0.3035, 0.6933, 0.7851], ["O", 0.1189, 0.3685, 0.8206], ["O", 0.2642, 0.0265, 0.9088], ["Hf", 0.8136, 0.0467, 0.9129], ["O", 0.0028, 0.7835, 0.8359], ["Hf", 0.4637, 0.5708, 0.9343], ["O", 0.2932, 0.2654, 0.5914], ["O", 0.8292, 0.3204, 0.7062], ["Hf", 0.3574, 0.1352, 0.6148], ["Hf", 0.5924, 0.0473, 0.5731], ["O", 0.8531, 0.9568, 0.8135], ["Hf", 0.4764, 0.6519, 0.5654], ["O", 0.143, 0.6968, 0.7965], ["Hf", 0.9275, 0.2126, 0.7145], ["O", 0.6306, 0.8108, 0.8431], ["Hf", 0.6861, 0.8739, 0.7288], ["O", 0.8075, 0.5235, 0.669], ["Hf", 0.1333, 0.4742, 0.6509], ["O", 0.2789, 0.2774, 0.8005], ["Hf", 0.5822, 0.1395, 0.9058], ["O", 0.4983, 0.028, 0.8916], ["O", 0.99, 0.3192, 0.5671], ["O", 0.8102, 0.6575, 0.6117], ["O", 0.1568, 0.6737, 0.5416], ["O", 0.1545, 0.1014, 0.9849], ["Hf", 0.893, 0.8785, 0.5493], ["O", 0.6303, 0.0992, 0.5158], ["O", 0.7874, 0.5128, 0.548], ["O", 0.0522, 0.9542, 0.6998], ["Hf", 0.4031, 0.9477, 0.7526], ["Hf", 0.8708, 0.3885, 0.5428], ["O", 0.5042, 0.365, 0.5771], ["Hf", 0.6889, 0.6889, 0.8123], ["Hf", 0.5217, 0.7885, 0.8949], ["Hf", 0.6984, 0.6419, 0.6588], ["O", 0.369, 0.236, 0.6697], ["O", 0.5721, 0.1603, 0.6732], ["O", 0.2049, 0.7533, 0.8765], ["Hf", 0.9904, 0.8095, 0.9002], ["Hf", 0.0223, 0.0463, 0.6497], ["O", 0.4705, 0.7299, 0.9455], ["O", 0.8482, 0.8836, 0.8943], ["O", 0.0198, 0.7452, 0.649], ["O", 0.6281, 0.5533, 0.7946], ["Hf", 0.5919, 0.4936, 0.8522], ["O", 0.5119, 0.4509, 0.9016], ["O", 0.7037, 0.144, 0.6007], ["O", 0.1653, 0.6276, 0.6166], ["O", 0.2521, 0.4628, 0.7711], ["O", 0.3555, 0.1502, 0.8491], ["O", 0.3963, 0.7863, 0.7498], ["O", 0.9305, 0.0782, 0.8717], ["O", 0.1477, 0.5435, 0.8629], ["O", 0.1262, 0.5903, 0.9702], ["O", 0.625, 0.5443, 0.702], ["O", 0.5051, 0.1627, 0.5885], ["O", 0.2347, 0.6401, 0.7313], ["Hf", 0.9742, 0.3839, 0.8128], ["O", 0.836, 0.7187, 0.682], ["O", 0.2265, 0.0044, 0.8306], ["O", 0.0539, 0.2338, 0.9414], ["Hf", 0.4826, 0.2302, 0.7126], ["O", 0.7107, 0.7205, 0.984], ["O", 0.2615, 0.8069, 0.6232], ["Hf", 0.9526, 0.0867, 0.8105], ["O", 0.7044, 0.4006, 0.864], ["O", 0.8874, 0.1297, 0.662], ["O", 0.2563, 0.9756, 0.7419], ["O", 0.6751, 0.3597, 0.6355], ["Hf", 0.167, 0.6375, 0.914], ["O", 0.3332, 0.5919, 0.8266], ["O", 0.0165, 0.9789, 0.5323], ["O", 0.4869, 0.9537, 0.5466], ["O", 0.6286, 0.968, 0.621], ["O", 0.523, 0.8916, 0.7144], ["Hf", 0.4176, 0.3271, 0.915], ["O", 0.088, 0.9371, 0.6111], ["O", 0.0988, 0.9145, 0.8851], ["O", 0.4245, 0.3953, 0.7233], ["O", 0.3853, 0.7646, 0.5389], ["O", 0.0668, 0.1518, 0.6941], ["O", 0.8257, 0.733, 0.8], ["O", 0.2966, 0.0358, 0.5748], ["Hf", 0.4318, 0.2712, 0.8203], ["O", 0.3455, 0.3737, 0.8636], ["O", 0.2161, 0.1944, 0.7345]]}, "structure_after_r2scan": {"lattice_angstrom": [[13.113, 0.0, 0.0], [0.0, 13.113, 0.0], [0.0, 0.0, 33.693]], "sites_fractional": [["In", 0.9885, 0.9861, 0.4741], ["In", 0.2487, 0.2346, 0.4908], ["In", 0.9749, 0.4627, 0.4673], ["In", 0.2482, 0.7591, 0.5071], ["In", 0.5167, 0.0043, 0.491], ["In", 0.7247, 0.2257, 0.4926], ["In", 0.5204, 0.5302, 0.4833], ["In", 0.7667, 0.7726, 0.4768], ["Sb", 0.1365, 0.3584, 0.4346], ["Sb", 0.3774, 0.1161, 0.4427], ["Sb", 0.1395, 0.8641, 0.4411], ["Sb", 0.3642, 0.6366, 0.4426], ["Sb", 0.6219, 0.3712, 0.4425], ["Sb", 0.8654, 0.1312, 0.4382], ["Sb", 0.6153, 0.8746, 0.4359], ["Sb", 0.8706, 0.6238, 0.4327], ["In", 0.997, 0.2475, 0.3884], ["In", 0.2507, 0.9971, 0.3902], ["In", 0.0051, 0.7521, 0.3892], ["In", 0.2547, 0.5035, 0.3906], ["In", 0.4968, 0.2497, 0.3913], ["In", 0.7487, 0.9994, 0.3894], ["In", 0.4901, 0.7433, 0.3891], ["In", 0.7423, 0.4921, 0.3889], ["Sb", 0.125, 0.125, 0.3405], ["Sb", 0.375, 0.375, 0.3405], ["Sb", 0.125, 0.625, 0.3405], ["Sb", 0.375, 0.875, 0.3405], ["Sb", 0.625, 0.125, 0.3405], ["Sb", 0.875, 0.375, 0.3405], ["Sb", 0.625, 0.625, 0.3405], ["Sb", 0.875, 0.875, 0.3405], ["In", 0.0, 0.0, 0.2919], ["In", 0.25, 0.25, 0.2919], ["In", 0.0, 0.5, 0.2919], ["In", 0.25, 0.75, 0.2919], ["In", 0.5, 0.0, 0.2919], ["In", 0.75, 0.25, 0.2919], ["In", 0.5, 0.5, 0.2919], ["In", 0.75, 0.75, 0.2919], ["Sb", 0.125, 0.375, 0.2432], ["Sb", 0.375, 0.125, 0.2432], ["Sb", 0.125, 0.875, 0.2432], ["Sb", 0.375, 0.625, 0.2432], ["Sb", 0.625, 0.375, 0.2432], ["Sb", 0.875, 0.125, 0.2432], ["Sb", 0.625, 0.875, 0.2432], ["Sb", 0.875, 0.625, 0.2432], ["In", 0.0, 0.25, 0.1946], ["In", 0.25, 0.0, 0.1946], ["In", 0.0, 0.75, 0.1946], ["In", 0.25, 0.5, 0.1946], ["In", 0.5, 0.25, 0.1946], ["In", 0.75, 0.0, 0.1946], ["In", 0.5, 0.75, 0.1946], ["In", 0.75, 0.5, 0.1946], ["Sb", 0.125, 0.125, 0.1459], ["Sb", 0.375, 0.375, 0.1459], ["Sb", 0.125, 0.625, 0.1459], ["Sb", 0.375, 0.875, 0.1459], ["Sb", 0.625, 0.125, 0.1459], ["Sb", 0.875, 0.375, 0.1459], ["Sb", 0.625, 0.625, 0.1459], ["Sb", 0.875, 0.875, 0.1459], ["In", 0.9959, 0.9988, 0.0976], ["In", 0.2517, 0.2504, 0.0968], ["In", 0.0035, 0.4959, 0.0953], ["In", 0.2507, 0.7481, 0.0968], ["In", 0.4959, 0.0055, 0.0981], ["In", 0.7435, 0.2598, 0.0969], ["In", 0.4996, 0.5001, 0.0957], ["In", 0.756, 0.7498, 0.095], ["Sb", 0.1391, 0.3779, 0.0442], ["Sb", 0.3806, 0.1327, 0.0472], ["Sb", 0.1071, 0.8574, 0.0512], ["Sb", 0.3816, 0.6313, 0.0467], ["Sb", 0.6395, 0.395, 0.0445], ["Sb", 0.8763, 0.1353, 0.0495], ["Sb", 0.6213, 0.8831, 0.0493], ["Sb", 0.8806, 0.6194, 0.0458], ["In", 0.0385, 0.2166, 0.0043], ["In", 0.2426, 0.9896, 0.0152], ["In", 0.0284, 0.7093, 0.9923], ["In", 0.2614, 0.5096, 0.9924], ["In", 0.4845, 0.2934, 0.0034], ["In", 0.7267, 0.0341, 0.0048], ["In", 0.5486, 0.7223, 0.0002], ["In", 0.732, 0.5516, 0.9884], ["O", 0.6978, 0.984, 0.6921], ["O", 0.3749, 0.8553, 0.8902], ["O", 0.9377, 0.3762, 0.8764], ["O", 0.9809, 0.779, 0.5728], ["Hf", 0.3214, 0.6581, 0.6359], ["Hf", 0.5059, 0.7111, 0.72], ["Hf", 0.1726, 0.3218, 0.7608], ["O", 0.7191, 0.596, 0.8613], ["O", 0.198, 0.385, 0.7057], ["O", 0.7326, 0.2963, 0.5497], ["O", 0.5212, 0.6301, 0.882], ["O", 0.8412, 0.8725, 0.7352], ["Hf", 0.0403, 0.6173, 0.8338], ["O", 0.5209, 0.2418, 0.8716], ["O", 0.0105, 0.6473, 0.8924], ["O", 0.6136, 0.3412, 0.727], ["O", 0.1018, 0.1296, 0.792], ["Hf", 0.3269, 0.5029, 0.7172], ["Hf", 0.7246, 0.6337, 0.5629], ["Hf", 0.7232, 0.9206, 0.8358], ["Hf", 0.5464, 0.4631, 0.7546], ["O", 0.441, 0.7505, 0.6115], ["O", 0.4062, 0.4126, 0.9665], ["Hf", 0.2119, 0.1499, 0.8332], ["O", 0.2083, 0.8711, 0.5542], ["Hf", 0.9254, 0.6106, 0.6498], ["Hf", 0.9242, 0.8436, 0.7846], ["O", 0.015, 0.315, 0.755], ["O", 0.4235, 0.9826, 0.6332], ["O", 0.2942, 0.251, 0.9355], ["O", 0.4847, 0.2094, 0.7723], ["Hf", 0.26, 0.458, 0.8324], ["Hf", 0.3794, 0.9876, 0.8559], ["Hf", 0.7724, 0.8169, 0.9471], ["O", 0.8482, 0.1899, 0.9258], ["O", 0.9941, 0.4946, 0.5274], ["O", 0.232, 0.101, 0.6471], ["Hf", 0.9645, 0.2306, 0.8927], ["O", 0.3201, 0.3522, 0.5172], ["Hf", 0.8222, 0.4863, 0.8823], ["O", 0.0534, 0.9396, 0.7879], ["O", 0.571, 0.565, 0.9774], ["Hf", 0.3652, 0.8788, 0.5866], ["Hf", 0.3635, 0.405, 0.5678], ["O", 0.4092, 0.6364, 0.6834], ["O", 0.7782, 0.7636, 0.539], ["O", 0.6313, 0.7531, 0.6856], ["O", 0.3762, 0.56, 0.597], ["Hf", 0.2332, 0.8742, 0.9198], ["O", 0.8993, 0.9345, 0.6462], ["O", 0.4411, 0.0657, 0.7184], ["O", 0.043, 0.5283, 0.7802], ["Hf", 0.6238, 0.2704, 0.5936], ["O", 0.1216, 0.185, 0.8771], ["O", 0.9987, 0.7517, 0.7411], ["O", 0.1209, 0.3145, 0.6414], ["Hf", 0.1542, 0.8543, 0.8288], ["O", 0.4475, 0.9745, 0.8053], ["O", 0.11, 0.7752, 0.9411], ["O", 0.0432, 0.5482, 0.6901], ["O", 0.2756, 0.5125, 0.6606], ["O", 0.1873, 0.4319, 0.5817], ["Hf", 0.1281, 0.0417, 0.7403], ["Hf", 0.1882, 0.1531, 0.9322], ["O", 0.6132, 0.6269, 0.606], ["O", 0.005, 0.5152, 0.6131], ["O", 0.3048, 0.5719, 0.9327], ["O", 0.4344, 0.5199, 0.5332], ["O", 0.6352, 0.8389, 0.9234], ["O", 0.5089, 0.4021, 0.8106], ["O", 0.873, 0.8855, 0.4917], ["Hf", 0.5389, 0.0065, 0.674], ["Hf", 0.1427, 0.0195, 0.5658], ["O", 0.7049, 0.0488, 0.8711], ["Hf", 0.1259, 0.2651, 0.5823], ["O", 0.9362, 0.2357, 0.8268], ["O", 0.6205, 0.7384, 0.7619], ["O", 0.4398, 0.5829, 0.7535], ["O", 0.6814, 0.0852, 0.9485], ["Hf", 0.9398, 0.8305, 0.6882], ["O", 0.2803, 0.8836, 0.9732], ["O", 0.5113, 0.2204, 0.9477], ["O", 0.915, 0.5259, 0.8323], ["Hf", 0.0963, 0.5455, 0.5653], ["O", 0.6693, 0.9439, 0.7835], ["O", 0.9096, 0.1139, 0.7566], ["O", 0.7832, 0.9691, 0.5795], ["O", 0.0683, 0.1283, 0.6021], ["O", 0.8231, 0.9535, 0.9645], ["O", 0.9129, 0.7558, 0.9492], ["O", 0.8044, 0.5116, 0.9378], ["Hf", 0.1179, 0.779, 0.5987], ["O", 0.598, 0.6368, 0.5248], ["O", 0.8704, 0.351, 0.4886], ["Hf", 0.2207, 0.2276, 0.6766], ["Hf", 0.7711, 0.0273, 0.6395], ["Hf", 0.0853, 0.6261, 0.7399], ["O", 0.1593, 0.1646, 0.535], ["O", 0.2954, 0.8228, 0.8115], ["Hf", 0.7171, 0.4002, 0.6883], ["Hf", 0.3059, 0.6884, 0.7853], ["O", 0.1213, 0.3667, 0.8204], ["O", 0.254, 0.026, 0.9113], ["Hf", 0.8163, 0.0471, 0.9134], ["O", 0.9984, 0.7741, 0.8342], ["Hf", 0.464, 0.5617, 0.9351], ["O", 0.2936, 0.2597, 0.593], ["O", 0.8297, 0.3178, 0.7079], ["Hf", 0.3648, 0.1295, 0.6143], ["Hf", 0.6171, 0.0337, 0.573], ["O", 0.8617, 0.9646, 0.8137], ["Hf", 0.4779, 0.6486, 0.5666], ["O", 0.1464, 0.6971, 0.7963], ["Hf", 0.9307, 0.2116, 0.7147], ["O", 0.6121, 0.8054, 0.8456], ["Hf", 0.6844, 0.8712, 0.7327], ["O", 0.8087, 0.5201, 0.6712], ["Hf", 0.1346, 0.4682, 0.6505], ["O", 0.2805, 0.2664, 0.8017], ["Hf", 0.583, 0.1281, 0.9057], ["O", 0.4973, 0.0171, 0.8928], ["O", 0.9913, 0.3159, 0.5682], ["O", 0.8098, 0.6505, 0.6127], ["O", 0.1527, 0.6744, 0.5438], ["O", 0.1499, 0.1026, 0.9871], ["Hf", 0.8861, 0.8802, 0.5518], ["O", 0.6374, 0.0972, 0.5155], ["O", 0.788, 0.5085, 0.5485], ["O", 0.0485, 0.9508, 0.7005], ["Hf", 0.401, 0.9432, 0.7522], ["Hf", 0.8697, 0.3831, 0.5445], ["O", 0.4993, 0.3502, 0.5801], ["Hf", 0.6756, 0.6901, 0.8153], ["Hf", 0.5146, 0.7828, 0.8967], ["Hf", 0.6985, 0.6377, 0.6599], ["O", 0.3738, 0.2313, 0.6695], ["O", 0.5752, 0.1556, 0.675], ["O", 0.202, 0.7475, 0.8769], ["Hf", 0.9859, 0.8013, 0.8981], ["Hf", 0.0227, 0.043, 0.6503], ["O", 0.4652, 0.7208, 0.9472], ["O", 0.8384, 0.8756, 0.8913], ["O", 0.0213, 0.7408, 0.6516], ["O", 0.6252, 0.55, 0.7961], ["Hf", 0.5943, 0.4866, 0.853], ["O", 0.5147, 0.4425, 0.9023], ["O", 0.7103, 0.1403, 0.6051], ["O", 0.1644, 0.6251, 0.6177], ["O", 0.2601, 0.4527, 0.7722], ["O", 0.3584, 0.1413, 0.8509], ["O", 0.3925, 0.7824, 0.7484], ["O", 0.9351, 0.0783, 0.8741], ["O", 0.1512, 0.5378, 0.8636], ["O", 0.125, 0.5887, 0.9709], ["O", 0.6256, 0.5399, 0.7036], ["O", 0.5159, 0.1454, 0.5899], ["O", 0.235, 0.6317, 0.7323], ["Hf", 0.9771, 0.3822, 0.8121], ["O", 0.8353, 0.7156, 0.6824], ["O", 0.2276, 0.9962, 0.8331], ["O", 0.0508, 0.2359, 0.9432], ["Hf", 0.4853, 0.2265, 0.7134], ["O", 0.7117, 0.7175, 0.9854], ["O", 0.2617, 0.803, 0.6241], ["Hf", 0.9571, 0.0884, 0.8118], ["O", 0.7101, 0.3986, 0.8646], ["O", 0.8872, 0.1235, 0.6646], ["O", 0.2528, 0.9697, 0.7434], ["O", 0.6733, 0.3542, 0.6371], ["Hf", 0.1658, 0.6323, 0.9141], ["O", 0.334, 0.5871, 0.827], ["O", 0.0107, 0.9806, 0.5362], ["O", 0.4993, 0.9477, 0.5498], ["O", 0.6265, 0.963, 0.6251], ["O", 0.5246, 0.8885, 0.7164], ["Hf", 0.4209, 0.3184, 0.9153], ["O", 0.0925, 0.9353, 0.6134], ["O", 0.0929, 0.9062, 0.8834], ["O", 0.4271, 0.3901, 0.7236], ["O", 0.3846, 0.7613, 0.5408], ["O", 0.0688, 0.1484, 0.694], ["O", 0.7982, 0.7756, 0.8098], ["O", 0.3009, 0.0318, 0.5748], ["Hf", 0.4341, 0.2633, 0.8209], ["O", 0.3472, 0.3661, 0.8643], ["O", 0.2185, 0.1885, 0.7341]]}, "definitions": "The barrier for holes is the channel's valence edge less the insulator's, and that for electrons is the insulator's conduction edge less the channel's. By our own rule, the glass's valence edge passes over one filled level for every 20 anions, which in oxides usually puts it 0.2 to 0.7 eV under the highest, and with nitrogen can put it further. Its conduction edge passes over up to as many empty levels that are spread over fewer than ten atoms.", "notes_on_the_results": {"caveats": ["The channel has next to no gap in this calculation, and any that the real one has would lower the barrier for electrons."]}, "run_times": ["r²SCAN and HSE06 on the channel's crystal in our DFT code (8 atoms): 59 s on 16 vCPUs (AMD EPYC).", "melt, quench and vibrations of the glass with PET-MAD, 6 runs (99 atoms): 858 to 1,550 s each on 4 vCPUs (AMD EPYC, Intel Xeon).", "r²SCAN relaxation of the glass in our DFT code, 6 runs (99 atoms): 121 to 575 s each on 16 vCPUs (AMD EPYC, Intel Xeon).", "levels of the glass in our DFT code, once with HSE06 and twice with dielectric-dependent PBE0, 6 runs (99 atoms): 457 to 883 s each on 16 vCPUs (AMD EPYC, Intel Xeon).", "melt and quench of the insulator on the channel with PET-MAD, 10 runs (274 atoms): 652 to 1,448 s each on 16 vCPUs (AMD EPYC, Intel Xeon).", "r²SCAN relaxation of the stack in our DFT code, 10 runs (274 atoms): 371 to 1,064 s each on 16 vCPUs (AMD EPYC)."]}